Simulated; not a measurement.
{"formula": "Cu2P3O10", "space_group": "P2_1/m", "property": "electric field gradients and quadrupole couplings", "method": {"name": "r²SCAN", "program": "dft", "known_error": "In our tests on 74 crystals, none a known magnet or with a U, 83 quadrupole couplings lay typically 10% from the measured ones, but small ones can be far off, and in four salts with nearly degenerate d orbitals Fe's Mössbauer splittings were mostly 1.6 to 3 times too large."}, "notes": ["The gradients are for atoms at rest. Vzz is the tensor's principal value of largest size. A coupling is the size of eQVzz/h, for the isotope's tabulated quadrupole moment Q (Stone, IAEA, INDC(NDS)-0833, 2021). A site's number counts its element's sites in the structure's order.", "The gradients are those of the magnetic state, whose order, uneven filling of the orbitals or slight distortion can give a site a gradient or an asymmetry that the structure's symmetry forbids. Where it makes a site's atoms differ, the largest is given. An NQR line leaves out the hyperfine field of that order, which would split it.", "The remaining notes are on the crystal's structure and ground state.", "Without a U, r²SCAN can turn an insulating oxide or halide with moments into a metal.", "r²SCAN can give a metal moments that are too large, or that the real one lacks, and can choose the wrong order."], "caution": "Some of these results are doubtful; see the notes after them.", "values": {"sites": {"Cu": {"Vzz_1e21_V_per_m2": 11.9, "asymmetry": 0.81, "Vzz_axis": "towards a neighbouring O", "isotope": "63Cu", "quadrupole_coupling_size_MHz": 63.4, "highest_NQR_line_MHz": 35.0}, "P1": {"Vzz_1e21_V_per_m2": -6.01, "asymmetry": 0.56}, "P2": {"Vzz_1e21_V_per_m2": 5.0, "asymmetry": 0.73}, "P3": {"Vzz_1e21_V_per_m2": 4.69, "asymmetry": 0.45}, "O1": {"Vzz_1e21_V_per_m2": 9.69, "asymmetry": 0.89, "isotope": "17O", "quadrupole_coupling_size_MHz": 6.0, "highest_NQR_line_MHz": 1.62}, "O2": {"Vzz_1e21_V_per_m2": 13.7, "asymmetry": 0.39, "isotope": "17O", "quadrupole_coupling_size_MHz": 8.45, "highest_NQR_line_MHz": 2.47}, "O3": {"Vzz_1e21_V_per_m2": 14.4, "asymmetry": 0.28, "isotope": "17O", "quadrupole_coupling_size_MHz": 8.91, "highest_NQR_line_MHz": 2.63}, "O4": {"Vzz_1e21_V_per_m2": -10.5, "asymmetry": 0.74, "isotope": "17O", "quadrupole_coupling_size_MHz": 6.5, "highest_NQR_line_MHz": 1.79}, "O5": {"Vzz_1e21_V_per_m2": 11.4, "asymmetry": 0.38, "isotope": "17O", "quadrupole_coupling_size_MHz": 7.08, "highest_NQR_line_MHz": 2.07}, "O6": {"Vzz_1e21_V_per_m2": 9.1, "asymmetry": 0.86, "isotope": "17O", "quadrupole_coupling_size_MHz": 5.63, "highest_NQR_line_MHz": 1.52}, "O7": {"Vzz_1e21_V_per_m2": 8.33, "asymmetry": 0.72, "isotope": "17O", "quadrupole_coupling_size_MHz": 5.15, "highest_NQR_line_MHz": 1.43}}}, "structure": {"cell": {"a": 4.654, "b": 8.191, "c": 8.964, "beta": 100.68}, "sites": [["Cu", "4f", 0.0612, 0.0667, 0.3284], ["P", "2e", 0.3199, 0.25, 0.8162], ["P", "2e", 0.4825, 0.25, 0.1487], ["P", "2e", 0.598, 0.25, 0.5424], ["O", "2e", 0.2845, 0.25, 0.4461], ["O", "2e", 0.5292, 0.25, 0.9762], ["O", "2e", 0.5661, 0.25, 0.7142], ["O", "2e", 0.8039, 0.25, 0.2373], ["O", "4f", 0.1519, 0.0945, 0.7972], ["O", "4f", 0.2383, 0.5945, 0.4833], ["O", "4f", 0.3293, 0.094, 0.1769]], "relaxed_in": "r²SCAN", "starting_structure": "a calculated one from the Materials Project"}, "ground_state": {"method": "r²SCAN", "program": "dft", "energy_above_hull_meV_per_atom": 52, "magnetic_order": "ferromagnetic", "kind_of_order_is_decided_in_this_method": false}, "notes_on_the_results": {"notes": ["By Löwdin's projections, Cu's d orbitals hold 9.06 electrons, and dxy + dx²−y² − (dxz + dyz)/2 − dz² is +0.35, with z along the axis of Vzz. These counts move charge from anions to cations, so they compare only between sites with like neighbours, and to about 0.03 electron. A positive imbalance makes Vzz more positive, but uneven p orbitals, which aren't counted, often outweigh it.", "At P1, P2, P3, O1, O2, O3, O4, O5, O6 and O7, a coarser mesh of k-points may change the gradient by up to a quarter, or by 0.04 × 10²¹ V/m² where it is small.", "Where the asymmetry is near 1, Vzz's sign and axis say little.", "The remaining notes are on the crystal's structure and ground state.", "The magnetic order is undecided, since the lowest states are too close to rank with confidence."]}, "run_times": {"this_property": ["r²SCAN single point with electric field gradients, 2 runs (30 atoms, spin-polarised): 66 s (160 k-points) and 1.8 min (330 k-points) on 16 vCPUs (AMD EPYC).", "r²SCAN single point (30 atoms, 384 k-points, spin-polarised): 2.8 min on 16 vCPUs (AMD EPYC).", "Together these used 92 vCPU-minutes."]}}